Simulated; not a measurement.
{"series": "Ions by the loss of X from Te(NCO)X, in the gas", "what_changes": "the ligand X", "about": "These values are gathered from the members' own records, and the series may have further members that aren't given here. A pair of members is compared in the methods that have both. The methods disagree on it if two put it in opposite orders, each by more than any stated margin, and it's otherwise too close to tell if one is within that margin. Signs are counted likewise. A percentage is null where the mean size is within the margin. Agreement between methods doesn't show that they're right.", "quantities": [{"quantity": "the threshold at 0 K of dissociative attachment, with the electron on what is lost, in eV", "methods_and_checks": ["A threshold is the least energy that an electron has to bring for the parts at rest, with no barrier or resonance calculated, and a negative one means that the step gives out energy. Single points in PySCF, in a triple-zeta basis with diffuse functions (quadruple zeta for CCSD(T)), on ωB97X-D3(BJ) structures, with a shared spin–orbit shift and, unless the value is vertical, zero-point energy. A member may never have been made. Each ion has the lowest form that any start reached. Other isomers weren't searched for, and may lie lower. Thresholds of attachment aren't checked against measurements."], "members": [{"member": "e⁻ + TeH(NCO) → Te(NCO) + H⁻ (X = H)", "ωB97M-V": 1.77, "PBE0-D3(BJ)": 1.92, "r²SCAN-D4": 1.84, "B2GP-PLYP-D3(BJ)": 1.97, "CCSD(T)": 1.87}, {"member": "e⁻ + TeMe(NCO) → Te(NCO) + CH3⁻ (X = Me)", "ωB97M-V": 2.16, "PBE0-D3(BJ)": 2.3, "r²SCAN-D4": 2.18, "B2GP-PLYP-D3(BJ)": 2.23, "CCSD(T)": 2.18}, {"member": "e⁻ + TeCl(NCO) → Te(NCO) + Cl⁻ (X = Cl)", "ωB97M-V": -1.06, "PBE0-D3(BJ)": -0.94, "r²SCAN-D4": -1.0, "B2GP-PLYP-D3(BJ)": -1.03, "CCSD(T)": -0.99}, {"member": "e⁻ + Te(NCO)2 → Te(NCO) + NCO⁻ (X = NCO, isocyanato)", "ωB97M-V": -1.03, "PBE0-D3(BJ)": -0.92, "r²SCAN-D4": -0.95, "B2GP-PLYP-D3(BJ)": -1.01, "CCSD(T)": -1.05}], "agreement": {"margin": 0.05, "all methods": {"on_each_member's_sign": {"agree": 4, "disagree": 0}, "on_each_pair's_order": {"agree": 5, "disagree": 0, "too_close_to_tell": 1}}, "PBE0-D3(BJ) against ωB97M-V": {"on_each_member's_sign": {"agree": 4, "disagree": 0}, "on_each_pair's_order": {"agree": 5, "disagree": 0, "too_close_to_tell": 1}, "mean_difference": 0.13, "mean_absolute_difference_as_percent_of_the_mean_size": 8.6, "mean_absolute_difference_in_changes_between_members_as_percent_of_their_mean_size": 1.1}, "r²SCAN-D4 against ωB97M-V": {"on_each_member's_sign": {"agree": 4, "disagree": 0}, "on_each_pair's_order": {"agree": 5, "disagree": 0, "too_close_to_tell": 1}, "mean_difference": 0.0575, "mean_absolute_difference_as_percent_of_the_mean_size": 3.8, "mean_absolute_difference_in_changes_between_members_as_percent_of_their_mean_size": 1.5}, "B2GP-PLYP-D3(BJ) against ωB97M-V": {"on_each_member's_sign": {"agree": 4, "disagree": 0}, "on_each_pair's_order": {"agree": 5, "disagree": 0, "too_close_to_tell": 1}, "mean_difference": 0.08, "mean_absolute_difference_as_percent_of_the_mean_size": 5.3, "mean_absolute_difference_in_changes_between_members_as_percent_of_their_mean_size": 4.7}, "CCSD(T) against ωB97M-V": {"on_each_member's_sign": {"agree": 4, "disagree": 0}, "on_each_pair's_order": {"agree": 5, "disagree": 0, "too_close_to_tell": 1}, "mean_difference": 0.0425, "mean_absolute_difference_as_percent_of_the_mean_size": 3.5, "mean_absolute_difference_in_changes_between_members_as_percent_of_their_mean_size": 3.3}}}, {"quantity": "the threshold at 0 K of dissociative ionisation, in eV", "methods_and_checks": ["A threshold is the least energy that an electron has to bring for the parts at rest, with no barrier or resonance calculated, and a negative one means that the step gives out energy. Single points in PySCF, in a triple-zeta basis with diffuse functions (quadruple zeta for CCSD(T)), on ωB97X-D3(BJ) structures, with a shared spin–orbit shift and, unless the value is vertical, zero-point energy. A member may never have been made. Each ion has the lowest form that any start reached. Other isomers weren't searched for, and may lie lower. The check that follows covers only the members that are marked as within it. On 16 measured thresholds of dissociative ionisation (of halomethanes, three hydrides and three carbonyls), ωB97M-V is off by a mean of 0.25 eV (2.1%), which passes the limit of 3% that was set beforehand, as do its trends."], "members": [{"member": "e⁻ + TeH(NCO) → Te(NCO)⁺ + H + 2 e⁻ (X = H)", "ωB97M-V": 11.28, "PBE0-D3(BJ)": 11.17, "r²SCAN-D4": 11.14, "B2GP-PLYP-D3(BJ)": 11.15, "CCSD(T)": 11.32}, {"member": "e⁻ + TeMe(NCO) → Te(NCO)⁺ + CH3 + 2 e⁻ (X = Me)", "ωB97M-V": 10.96, "PBE0-D3(BJ)": 10.9, "r²SCAN-D4": 10.67, "B2GP-PLYP-D3(BJ)": 10.85, "CCSD(T)": 10.97}, {"member": "e⁻ + TeCl(NCO) → Te(NCO)⁺ + Cl + 2 e⁻ (X = Cl)", "ωB97M-V": 11.27, "PBE0-D3(BJ)": 11.24, "r²SCAN-D4": 11.19, "B2GP-PLYP-D3(BJ)": 11.15, "CCSD(T)": 11.27}, {"member": "e⁻ + Te(NCO)2 → Te(NCO)⁺ + NCO + 2 e⁻ (X = NCO, isocyanato)", "ωB97M-V": 11.2, "PBE0-D3(BJ)": 11.16, "r²SCAN-D4": 11.02, "B2GP-PLYP-D3(BJ)": 11.26, "CCSD(T)": 11.27}], "agreement": {"margin": 0.05, "all methods": {"on_each_member's_sign": {"agree": 4, "disagree": 0}, "on_each_pair's_order": {"agree": 3, "disagree": 2, "too_close_to_tell": 1}}, "PBE0-D3(BJ) against ωB97M-V": {"on_each_member's_sign": {"agree": 4, "disagree": 0}, "on_each_pair's_order": {"agree": 4, "disagree": 0, "too_close_to_tell": 2}, "mean_difference": -0.06, "mean_absolute_difference_as_percent_of_the_mean_size": 0.5, "mean_absolute_difference_in_changes_between_members_as_percent_of_their_mean_size": 25.2}, "r²SCAN-D4 against ωB97M-V": {"on_each_member's_sign": {"agree": 4, "disagree": 0}, "on_each_pair's_order": {"agree": 5, "disagree": 0, "too_close_to_tell": 1}, "mean_difference": -0.172, "mean_absolute_difference_as_percent_of_the_mean_size": 1.5, "mean_absolute_difference_in_changes_between_members_as_percent_of_their_mean_size": 65.0}, "B2GP-PLYP-D3(BJ) against ωB97M-V": {"on_each_member's_sign": {"agree": 4, "disagree": 0}, "on_each_pair's_order": {"agree": 3, "disagree": 2, "too_close_to_tell": 1}, "mean_difference": -0.075, "mean_absolute_difference_as_percent_of_the_mean_size": 0.9, "mean_absolute_difference_in_changes_between_members_as_percent_of_their_mean_size": 56.3}, "CCSD(T) against ωB97M-V": {"on_each_member's_sign": {"agree": 4, "disagree": 0}, "on_each_pair's_order": {"agree": 3, "disagree": 0, "too_close_to_tell": 3}, "mean_difference": 0.03, "mean_absolute_difference_as_percent_of_the_mean_size": 0.3, "mean_absolute_difference_in_changes_between_members_as_percent_of_their_mean_size": 23.3}}}, {"quantity": "the threshold at 0 K of dissociative attachment, with the electron on what remains, in eV", "methods_and_checks": ["A threshold is the least energy that an electron has to bring for the parts at rest, with no barrier or resonance calculated, and a negative one means that the step gives out energy. Single points in PySCF, in a triple-zeta basis with diffuse functions (quadruple zeta for CCSD(T)), on ωB97X-D3(BJ) structures, with a shared spin–orbit shift and, unless the value is vertical, zero-point energy. A member may never have been made. Each ion has the lowest form that any start reached. Other isomers weren't searched for, and may lie lower. Thresholds of attachment aren't checked against measurements."], "members": [{"member": "e⁻ + TeH(NCO) → Te(NCO)⁻ + H (X = H)", "ωB97M-V": 0.09, "PBE0-D3(BJ)": 0.1, "r²SCAN-D4": 0.19, "B2GP-PLYP-D3(BJ)": 0.05, "CCSD(T)": 0.08}, {"member": "e⁻ + TeMe(NCO) → Te(NCO)⁻ + CH3 (X = Me)", "ωB97M-V": -0.23, "PBE0-D3(BJ)": -0.17, "r²SCAN-D4": -0.28, "B2GP-PLYP-D3(BJ)": -0.25, "CCSD(T)": -0.27}, {"member": "e⁻ + TeCl(NCO) → Te(NCO)⁻ + Cl (X = Cl)", "ωB97M-V": 0.09, "PBE0-D3(BJ)": 0.17, "r²SCAN-D4": 0.23, "B2GP-PLYP-D3(BJ)": 0.06, "CCSD(T)": 0.03}, {"member": "e⁻ + Te(NCO)2 → Te(NCO)⁻ + NCO (X = NCO, isocyanato)", "ωB97M-V": 0.01, "PBE0-D3(BJ)": 0.09, "r²SCAN-D4": 0.06, "B2GP-PLYP-D3(BJ)": 0.16, "CCSD(T)": 0.03}], "agreement": {"margin": 0.05, "all methods": {"on_each_member's_sign": {"agree": 1, "disagree": 0, "too_close_to_tell": 3}, "on_each_pair's_order": {"agree": 3, "disagree": 2, "too_close_to_tell": 1}}, "PBE0-D3(BJ) against ωB97M-V": {"on_each_member's_sign": {"agree": 3, "disagree": 0, "too_close_to_tell": 1}, "on_each_pair's_order": {"agree": 4, "disagree": 0, "too_close_to_tell": 2}, "mean_difference": 0.0575, "mean_absolute_difference_as_percent_of_the_mean_size": 54.8, "mean_absolute_difference_in_changes_between_members_as_percent_of_their_mean_size": 22.1}, "r²SCAN-D4 against ωB97M-V": {"on_each_member's_sign": {"agree": 3, "disagree": 0, "too_close_to_tell": 1}, "on_each_pair's_order": {"agree": 5, "disagree": 0, "too_close_to_tell": 1}, "mean_difference": 0.06, "mean_absolute_difference_as_percent_of_the_mean_size": 81.0, "mean_absolute_difference_in_changes_between_members_as_percent_of_their_mean_size": 59.6}, "B2GP-PLYP-D3(BJ) against ωB97M-V": {"on_each_member's_sign": {"agree": 2, "disagree": 0, "too_close_to_tell": 2}, "on_each_pair's_order": {"agree": 3, "disagree": 2, "too_close_to_tell": 1}, "mean_difference": 0.015, "mean_absolute_difference_as_percent_of_the_mean_size": 57.1, "mean_absolute_difference_in_changes_between_members_as_percent_of_their_mean_size": 55.8}, "CCSD(T) against ωB97M-V": {"on_each_member's_sign": {"agree": 2, "disagree": 0, "too_close_to_tell": 2}, "on_each_pair's_order": {"agree": 3, "disagree": 0, "too_close_to_tell": 3}, "mean_difference": -0.0225, "mean_absolute_difference_as_percent_of_the_mean_size": 31.0, "mean_absolute_difference_in_changes_between_members_as_percent_of_their_mean_size": 26.0}}}]}